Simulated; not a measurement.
{"formula": "MnCr3(PO4)6", "space_group": "P1", "property": "Bader charges", "method": {"name": "r²SCAN+U (U = 1.7 eV on Mn and 1 eV on Cr), with Bader's analysis of the density", "program": "our DFT code", "known_error": "In our tests on over 100 crystals, our DFT code's and VASP's mean charges of an element differed by 0.01 e in the median, and by about 0.3 e at most, in perchlorates, where our DFT code's match a calculation with all the electrons."}, "notes": ["Sites are numbered by element in the order of the structure's list, and are given only where an element's atoms differ by 0.05 e or more.", "A Bader charge is not an oxidation state: in a salt it's usually smaller, and in an alloy it also counts how the atoms share the space.", "Our own script averages the atoms' charges, and gives any maximum of the density on a bond between two like atoms of a non-metal or metalloid to those atoms.", "The remaining notes are on the crystal's structure and ground state.", "In our tests on oxides, the gap in r²SCAN with a U missed measured ones by 0.5 eV on average, and was about as often too wide as too narrow.", "r²SCAN+U can choose the wrong magnetic order, or give one to a crystal that really has none.", "With a U, an order of the d orbitals can distort a crystal far more than it really does."], "caution": "The crystal's structure or ground state is in some doubt; see the notes after the results.", "values": {"mean_charges_e": {"Mn": 2.16, "Cr": 2.27, "P": 3.9, "O": -1.35}, "charges_of_unlike_sites_e": {"Cr1": 2.3, "Cr2": 2.29, "Cr3": 2.23, "O1": -1.23, "O2": -1.37, "O3": -1.36, "O4": -1.39, "O5": -1.37, "O6": -1.34, "O7": -1.33, "O8": -1.35, "O9": -1.34, "O10": -1.32, "O11": -1.3, "O12": -1.35, "O13": -1.4, "O14": -1.3, "O15": -1.39, "O16": -1.29, "O17": -1.37, "O18": -1.38, "O19": -1.38, "O20": -1.38, "O21": -1.38, "O22": -1.4, "O23": -1.36, "O24": -1.36}, "mean_basin_volumes_Å3": {"Mn": 6.5, "Cr": 6.4, "P": 2.8, "O": 14.9}}, "structure": {"cell": {"a": 8.146, "b": 8.161, "c": 8.529, "alpha": 118.24, "beta": 90.29, "gamma": 119.82}, "sites": [["Mn", "1a", 0, 0, 0], ["Cr", "1a", 0.2133, 0.4328, 0.6466], ["Cr", "1a", 0.4924, 0.9855, 0.4815], ["Cr", "1a", 0.7077, 0.4198, 0.1285], ["P", "1a", 0.105, 0.4874, 0.306], ["P", "1a", 0.3211, 0.2076, 0.8128], ["P", "1a", 0.3801, 0.2056, 0.3112], ["P", "1a", 0.6044, 0.9268, 0.8165], ["P", "1a", 0.82, 0.9284, 0.3096], ["P", "1a", 0.8859, 0.4938, 0.8172], ["O", "1a", 0.0919, 0.5456, 0.7903], ["O", "1a", 0.1298, 0.3134, 0.1479], ["O", "1a", 0.1634, 0.5175, 0.4926], ["O", "1a", 0.1742, 0.0368, 0.8545], ["O", "1a", 0.1802, 0.0166, 0.1541], ["O", "1a", 0.245, 0.3375, 0.7961], ["O", "1a", 0.2507, 0.7111, 0.3258], ["O", "1a", 0.3452, 0.076, 0.625], ["O", "1a", 0.3487, 0.3335, 0.4964], ["O", "1a", 0.4584, 0.7028, 0.7982], ["O", "1a", 0.4613, 0.0825, 0.3359], ["O", "1a", 0.5283, 0.3888, 0.9639], ["O", "1a", 0.5308, 0.3776, 0.2732], ["O", "1a", 0.5421, 0.8995, 0.6291], ["O", "1a", 0.5789, 0.1007, 0.9711], ["O", "1a", 0.6123, 0.8701, 0.3248], ["O", "1a", 0.7291, 0.2756, 0.6353], ["O", "1a", 0.8147, 0.9829, 0.8449], ["O", "1a", 0.8318, 0.9621, 0.1467], ["O", "1a", 0.8346, 0.7364, 0.2773], ["O", "1a", 0.8682, 0.6812, 0.8431], ["O", "1a", 0.8827, 0.4647, 0.9804], ["O", "1a", 0.8918, 0.4261, 0.2678], ["O", "1a", 0.9768, 0.1424, 0.4951]], "relaxed_in": "r²SCAN+U (U = 1.7 eV on Mn and 1 eV on Cr)", "starting_structure": "a calculated one from the Materials Project"}, "ground_state": {"method": "r²SCAN+U", "program": "our DFT code", "energy_above_hull_meV_per_atom": 73, "magnetic_order": "ferromagnetic"}, "notes_on_the_results": {"notes": ["The basins leave out 3% of the cell, where the density is under 0.001 electrons per bohr³.", "The remaining notes are on the crystal's structure and ground state.", "The crystal's relaxation began in space group R3 with 34 atoms in the primitive cell, and didn't keep that symmetry."]}, "run_times": {"this_property": ["Our DFT code, r²SCAN+U single point with Bader charges (34 atoms, 120 k-points, spin-polarised): 3.8 min on 16 vCPUs (AMD EPYC)."]}}